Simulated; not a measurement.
{"formula": "K2O", "space_group": "Fm-3m", "property": "relaxed structure and ground state", "method": {"name": "r²SCAN", "program": "ABINIT 10.8.3", "in_general": "The crystal is relaxed with density functional theory in ABINIT, a plane-wave PAW code, using r²SCAN, a meta-GGA functional, with spin. DFT starts from a learned potential's guess (PET-MAD or PET-OMat) where that lies near the starting structure, and from the starting structure too where the guess goes far. A few collinear magnetic orders are tried wherever a moment survives, and the relaxation keeps the starting symmetry unless such an order lowers it. All this is at 0 K, for perfectly ordered crystals, without zero-point energy, spin–orbit coupling, a Hubbard U or long-range dispersion forces. ABINIT's PAW files are the JTH set, which was made with PBE.", "caveats": ["With this program's PAW files, the formation energies of some oxides, nitrides and fluorides lay 0.04 to 0.07 eV per atom from another program's in tests."]}, "structure": {"cell": {"a": 6.379}, "sites": [["K", "8c", 0.25, 0.25, 0.25], ["O", "4a", 0, 0, 0]], "relaxed_in": "r²SCAN", "starting_structure": "a measured one from the Crystallography Open Database", "before_relaxation": {"space_group": "Fm-3m", "cell": {"a": 6.436}, "sites": [["K", "8c", 0.25, 0.25, 0.25], ["O", "4a", 0, 0, 0]]}}, "values": {"volume_Å3_per_atom": 21.63, "density_g_per_cm3": 2.41, "formation_energy_eV_per_atom": -1.159, "band_gap_eV": 2.23, "least_direct_gap_eV": 2.72, "magnetic_order": "none"}, "measured": ["Measured at an unlisted temperature: a = 6.436 Å (Zintl et al., Zeitschrift für Elektrochemie und angewandte physikalische Chemie 40, 588, 1934; COD 1010878). Cells that old were often given in kX units, and so may be 0.2% too short. The relaxed volume is 2.6% smaller."], "notes_on_the_results": {"notes": ["Relaxed K₂O: space group Fm-3m, 3 atoms in the primitive cell, 21.63 Å³ per atom, 2.41 g/cm³", "Neighbours: K has 4 O at 2.76 Å [KO₄ tetrahedron]. O has 8 K at 2.76 Å [OK₈ cube]. The shortest K–K distance is 3.19 Å.", "Formation energy: −1.159 eV per atom, from bcc K (space group Im-3m) and O₂ molecules.", "Magnetism: no moments survive from a start with parallel spins.", "Band gap (r²SCAN): 2.23 eV, indirect, from X to Γ. The least direct gap is 2.72 eV, at Γ."]}, "run_times": {"this_calculation": ["ABINIT, r²SCAN single point, 2 runs (3 atoms): 32 s (4×4×4 k-mesh, spin-polarised, light settings) and 47 s (7×7×7 k-mesh) on 16 vCPUs (AMD EPYC).", "The learned potential PET-OMat, finite-difference Hessian to precondition DFT's relaxation (3 atoms): 11 s on 4 vCPUs (Intel Xeon).", "ABINIT, r²SCAN relaxation (3 atoms, 4×4×4 k-mesh, 3 steps): 72 s on 16 vCPUs (AMD EPYC).", "ABINIT, r²SCAN single point with band energies (3 atoms, 5×5×5 k-mesh, bands at 75 k-points): 62 s on 16 vCPUs (AMD EPYC).", "Together these used 58 vCPU-minutes."]}}